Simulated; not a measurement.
{"defect": "a vacancy of O", "place": "5.1 Å into the amorphous SiO₂ from interface 1, monolayer MoS₂ under amorphous SiO₂", "stack": "amorphous SiO₂ on monolayer MoS₂", "series": ["the O vacancy in a stack of amorphous SiO₂ on monolayer MoS₂, by its depth at interface 1, monolayer MoS₂ under amorphous SiO₂"], "model": "The clean cell has 183 atoms and is 12.7 × 11.0 Å in the plane. It repeats 6 Å of monolayer MoS₂ and 16 Å of amorphous SiO₂, with no vacuum. The periodic stack alternates unstrained monolayer MoS₂ with amorphous SiO₂, whose outermost O atoms are 14 Å apart, across van der Waals gaps. The oxide's faces have 2.9 hydroxyl groups per nm². The oxide was melted and quenched alone, between flat walls, on the learned potential NEP89, and then annealed on the learned potential PET-MAD, while a restraint kept the film from polarising along the normal. This one was chosen from 8 that r²SCAN+rVV10 relaxed, by their energies, gaps, built-in fields and odd coordinations. r²SCAN+rVV10 aged it by keeping whichever of 84 local disturbances lowered it, and relaxed its atoms and its period. It is one model of many possible local structures.", "method": "Plane-wave PAW DFT in our DFT code, with waves that fade out about a cutoff of 510 eV and end at 561, the one k-point (¼, ¼, ¼) and 0.01 eV of Gaussian smearing. The meta-GGA r²SCAN and the screened hybrid HSE06 each relaxed all the atoms, at a fixed lattice. In this stack r²SCAN has rVV10 and HSE06 has D3(BJ), and the others have no dispersion. In the model that corrects for periodic images, the sheet has its bulk crystal's permittivities over one layer's spacing, and a further 0.6 Å of vacuum, with smoothed edges, parts it from the insulator on each side. That width was fitted to the far atoms' potentials in 58 charged states of such stacks with glasses, and in five with h-BN. The learned potential PET-MAD, which knows no charge, relaxed 48 starts near this site and proposed 14 forms. Rough neutral single points, and then the relaxed states' orbitals, suggested which charges could be stable with the Fermi level between about -1.6 and 3.7 eV on HSE06's scale below. No charge past ±4 was tried, nor past ±2 in a cell that differs from the clean one only by an O atom or an added H. r²SCAN relaxed the likeliest forms, and some that were built by rule, with the charge +2, +1 or 0. In each charge that it held, it also relaxed any new form among the lowest two that another learned potential found from those forms and 32 or more distortions. That search had two rounds, whose starts and forms are counted together, repeats included. The second had more and other distortions, and handed up to twice as many forms to r²SCAN. HSE06 relaxed the lowest of them and further starts, with the charge +2, +1 or 0. Each charge's lowest state was then solved again, in every functional, with a free spin and a search for lower electronic states. A charge counts only if it stays at the defect. Its periodic images are removed by this study's own solution of Komsa and Pasquarello's model, with a Gaussian charge and a fitted dipole between layers of calculated permittivity, lined up at the far atoms. As a check, HSE06 relaxed each state again in a cell of twice the area, without that search. A layer's band edges are calculated apart, in the same functional on a k-mesh, and lined up by the potential at its inner atoms. They are the bulk material's, and lack a thin layer's confinement, though a monolayer's are those of the lone sheet. A crystal's have r²SCAN's shift from spin–orbit coupling, which nothing else has, and a glass's lie in the tails of its bands. No energy has vibrations or temperature.", "known_errors": "Against 10 measured levels of dangling bonds at Si and SiC under SiO₂, HSE06 was 0.58 eV off on average (28% of the gap). That failed our check, as it did no better between like cases than predicting no change. On Si its +1/0 levels were on average 0.31 eV too low (28%), and its 0/−1 levels 0.13 eV too high (12%). On SiC those of a C adatom over a second-layer C, which may not be the measured centre, were 2.01 eV too high (62%). Against 46 measured levels of main-group defects in bulk crystals, placed in the middle of such stacks' channels, HSE06 gave a value for 43, and was 0.13 eV off on average (7% of the gap). That missed our marks, but beat predicting no change between like cases. Against 24 measured levels of transition metals placed likewise, HSE06 was 0.18 eV off on average (13% of the gap). That passed our check. Against 9 measured levels in insulators, which are less surely assigned, HSE06 gave a value for 7, and was 0.54 eV off on average (8% of the insulator's calculated gap), mostly too low. That missed our marks, but beat predicting no change between like cases. Against 36 measured valence offsets at insulators, HSE06 was 0.73 eV off on average (36% of their size), mostly too low. That missed our marks, but beat predicting no change between like cases. HSE06's isotropic hyperfine couplings were a median of 22% from 9 measured ones. That missed our marks, but beat predicting no change between like cases. This stack's HSE06 barrier for holes from MoS₂ into amorphous SiO₂, as a mean over its interfaces, is 1.17 eV (30%) under one laboratory's measurement. A 4×4 k-mesh moved r²SCAN's formation energies of seven defects by up to 0.03 eV (about 1%) in a stack on Si that is 12 Å wide, and a Si vacancy's by 0.18 eV (about 5%) in one of 11 Å. The search for forms had one round unless the method says two, and it can miss a lower one, above all in a glass. After one round, a harder search put some charge over 0.1 eV lower in r²SCAN in 18 of 70 random defects, by 0.55 eV on average (19% of those formation energies) and up to 1.3. After two, a third round did so in 8 of 50 others, by 0.47 eV on average (23% of those formation energies) and up to 1.0. A state with fewer than two unpaired electrons had our DFT code's light search for lower electronic states, and its standard one lowered none of 180 such states. In 139 defects, VASP's r²SCAN levels on the same structures differed by 0.02 eV on average (0.8% of the first layer's HSE06 gap).", "notes": ["A cell of twice the area moves HSE06's energy of charge +2 by +0.26 eV, so the values aren't converged to better than that.", "The defect may have further levels in its own layer's wider gap, since a charge whose orbital lies in the bands of monolayer MoS₂ can't be kept on it here.", "At a level outside the gap of monolayer MoS₂, one of the two charges would in time give its carrier to those bands. It stays at the defect here, since this thin cell's gap is wider or its own atoms hold it."], "conventions": "Edges, levels and orbitals count from each functional's own valence edge of monolayer MoS₂, where that layer comes nearest to the defect. A formation energy has the Fermi level there, and exchanges atoms with O₂ molecules. Atoms keep their numbers in the clean stack. The near atoms' places count from the defect's centre, with z across the layers. Each is at its periodic image nearest that, so a bond may cross the cell's edge. An IAO charge is an atom's charge in our DFT code's intrinsic atomic orbitals. A distortion leaves out any shift of the whole sheet against the film.", "the_site_in_the_clean_stack_in_HSE06": {"atoms": [{"atom": "O117", "bonds_angstrom": ["Si 1.614", "Si 1.617"], "bond_angles_degrees": [125.8], "iao_charge": -0.93}], "distances_between_its_neighbours_angstrom": [2.88]}, "band_edges_eV": {"HSE06": {"monolayer MoS₂": {"valence": 0.0, "conduction": 2.12}, "amorphous SiO₂": {"valence": -2.73, "conduction": 4.75}}, "HISS": {"monolayer MoS₂": {"valence": 0.0, "conduction": 2.14}, "amorphous SiO₂": {"valence": -3.35, "conduction": 5.19}}, "TASK": {"monolayer MoS₂": {"valence": 0.0, "conduction": 1.76}, "amorphous SiO₂": {"valence": -2.35, "conduction": 6.15}}, "r²SCAN": {"monolayer MoS₂": {"valence": 0.0, "conduction": 1.73}, "amorphous SiO₂": {"valence": -2.09, "conduction": 4.15}}}, "lowest held charges as the Fermi level rises through the gap of monolayer MoS₂": {"HSE06": ["+2", "0"], "HISS": ["+2", "0"], "TASK": ["0"], "r²SCAN": ["0"]}, "charge_transition_levels": [{"charges": "+2/+1", "eV": {"HSE06": 0.86, "HISS": 0.84, "TASK": 0.65, "r²SCAN": 0.54}, "against monolayer MoS₂": {"in the gap": ["HSE06", "HISS", "TASK", "r²SCAN"]}, "in_HSE06": {"both_charges_can_be_the_lowest": false, "note": "The two charges differ in their bonds, so the distortion and any relaxation energy include that rebonding, which may have a barrier.", "from the edges of monolayer MoS₂, eV": {"over_valence": 0.86, "under_conduction": 1.26}, "from the edges of amorphous SiO₂, eV": {"over_valence": 3.59, "under_conduction": 3.89}, "eV in a cell of twice the area": 0.64}}, {"charges": "+2/0", "eV": {"HSE06": 0.16, "HISS": 0.22, "TASK": -0.11, "r²SCAN": -0.05}, "against monolayer MoS₂": {"in the gap": ["HSE06", "HISS"], "under the valence edge": ["TASK", "r²SCAN"]}, "in_HSE06": {"both_charges_can_be_the_lowest": true, "note": "The two charges differ in their bonds, so the distortion and any relaxation energy include that rebonding, which may have a barrier.", "from the edges of monolayer MoS₂, eV": {"over_valence": 0.16, "under_conduction": 1.96}, "from the edges of amorphous SiO₂, eV": {"over_valence": 2.89, "under_conduction": 4.59}, "eV in a cell of twice the area": 0.02}}, {"charges": "+1/0", "eV": {"HSE06": -0.54, "HISS": -0.39, "TASK": -0.86, "r²SCAN": -0.64}, "against monolayer MoS₂": {"under the valence edge": ["HSE06", "HISS", "TASK", "r²SCAN"]}, "in_HSE06": {"both_charges_can_be_the_lowest": false, "mass_weighted_distortion_angstrom_root_u": 8.6, "note": "The two charges differ in their bonds, so the distortion and any relaxation energy include that rebonding, which may have a barrier.", "from the edges of monolayer MoS₂, eV": {"over_valence": -0.54, "under_conduction": 2.66}, "from the edges of amorphous SiO₂, eV": {"over_valence": 2.19, "under_conduction": 5.28}, "eV in a cell of twice the area": -0.59}}], "U = E(q+1) + E(q−1) − 2E(q), in eV, by q": {"+1": {"HSE06": -1.4, "HISS": -1.22, "TASK": -1.5, "r²SCAN": -1.18}}, "charge_states": [{"charge": "+2", "formation_energy_eV": {"HSE06": 4.8, "HISS": 4.88, "r²SCAN": 5.4}, "in_HSE06": {"net_spin_moment_mu_B": 0, "atoms": [{"atom": "Si50", "bonds_angstrom": {"O118": 1.552, "O101": 1.584, "O129": 1.621, "O161": 1.87}, "bond_angles_degrees": [84.8, 103.0, 114.0, 116.4, 116.6, 117.3], "iao_charge": 1.85, "iao_charge_in_the_clean_stack": 1.84}, {"atom": "Si74", "bonds_angstrom": {"O112": 1.564, "O134": 1.566, "O161": 1.704, "O97": 1.736}, "bond_angles_degrees": [104.1, 107.7, 108.4, 108.6, 113.1, 114.7], "iao_charge": 1.85, "iao_charge_in_the_clean_stack": 1.82}], "distances_across_the_defect_angstrom": {"Si50–Si74": 3.2}, "new_bonds_angstrom": {"Si50–O161": 1.87, "Si74–O97": 1.74}, "largest_move_of_a_host_atom_angstrom": {"within 5 Å": 0.94, "beyond": 1.0}, "included_correction_for_periodic_images_eV": 0.78, "near_atoms_angstrom": {"Si50": [1.39, -1.02, 0.07], "O161": [1.24, 0.35, 1.33], "O101": [0.11, -1.94, -0.14], "Si74": [0.57, 1.9, 1.1], "O118": [1.92, -0.28, -1.19], "O134": [0.92, 2.35, -0.36], "O112": [-0.95, 1.98, 1.46], "O165": [-2.47, -0.11, 1.26], "O129": [2.48, -1.64, 1.09], "Si78": [-2.48, 1.46, 1.67], "O141": [-2.47, 1.84, -1.44], "Si77": [2.52, -0.53, 2.27], "O173": [-1.24, -2.01, 2.58], "Si84": [2.19, 0.17, -2.75], "Si67": [1.01, 2.82, -1.95], "Si59": [-0.15, -3.57, -0.17], "O137": [1.96, 1.77, -2.71], "O97": [1.33, 3.0, 2.2]}}, "change of HSE06's formation energy in a cell of twice the area, eV": 0.26, "higher_forms_without_the_electronic_search": {"r²SCAN": [{"eV_higher": 0.78, "net_spin_moment_mu_B": 0, "new_bonds_angstrom": {"Si50–O171": 1.94, "Si74–O97": 1.77}}]}}, {"charge": "+1", "formation_energy_eV": {"HSE06": 5.66, "HISS": 5.72, "r²SCAN": 5.94}, "in_HSE06": {"net_spin_moment_mu_B": 1, "atoms": [{"atom": "Si50", "bonds_angstrom": {"O118": 1.604, "O101": 1.608, "O129": 1.641}, "bond_angles_degrees": [106.9, 110.2, 110.7], "iao_charge": 1.39, "iao_charge_in_the_clean_stack": 1.84}, {"atom": "Si74", "bonds_angstrom": {"O134": 1.581, "O112": 1.586, "O161": 1.586, "O97": 1.779}, "bond_angles_degrees": [99.2, 103.1, 105.6, 111.3, 117.4, 117.5], "iao_charge": 1.82, "iao_charge_in_the_clean_stack": 1.82}], "distances_across_the_defect_angstrom": {"Si50–Si74": 3.51}, "new_bonds_angstrom": {"Si74–O97": 1.78}, "largest_move_of_a_host_atom_angstrom": {"within 5 Å": 0.94, "beyond": 0.44}, "hirshfeld_spins": {"Si50": 0.61}, "hyperfine_couplings_MHz": [{"atom": "Si50", "isotope": "Si-29", "isotropic": -992.0, "principal_values": [-1108.3, -934.0, -933.7]}, {"atom": "O101", "isotope": "O-17", "isotropic": -95.1, "principal_values": [-109.1, -88.7, -87.5]}, {"atom": "O118", "isotope": "O-17", "isotropic": -41.1, "principal_values": [-67.5, -28.5, -27.3]}, {"atom": "O129", "isotope": "O-17", "isotropic": -35.2, "principal_values": [-59.4, -23.6, -22.6]}], "localised_orbitals": [{"eV": -0.64, "spin": "up", "filling": 1.0, "share_on_the_near_atoms": 0.46, "largest_shares": {"Si50": 0.27, "O118": 0.05, "O129": 0.04}}, {"eV": -0.64, "spin": "up", "filling": 1.0, "share_on_the_near_atoms": 0.51, "largest_shares": {"Si50": 0.3, "O118": 0.05, "O129": 0.05}}, {"eV": 2.68, "spin": "down", "filling": 0.0, "share_on_the_near_atoms": 0.67, "largest_shares": {"Si50": 0.37, "O118": 0.06}}], "included_correction_for_periodic_images_eV": 0.2, "near_atoms_angstrom": {"Si50": [1.01, -1.01, -0.26], "O101": [-0.09, -2.18, -0.35], "Si74": [0.55, 2.03, 1.41], "O134": [1.05, 2.34, -0.05], "O129": [2.05, -1.3, 0.97], "O161": [1.24, 0.82, 2.18], "O118": [1.88, -0.96, -1.6], "O165": [-2.45, -0.03, 1.29], "O112": [-1.02, 2.17, 1.53], "Si77": [2.35, -0.37, 2.26], "O141": [-2.5, 1.67, -1.42], "Si67": [1.14, 2.66, -1.66], "Si78": [-2.52, 1.54, 1.67], "O173": [-1.18, -1.94, 2.54], "O137": [2.02, 1.54, -2.37], "Si84": [2.25, 0.01, -2.85], "Si59": [-0.32, -3.76, -0.21], "O97": [1.22, 3.38, 2.36]}}, "change of HSE06's formation energy in a cell of twice the area, eV": 0.04, "higher_forms_without_the_electronic_search": {"r²SCAN": [{"eV_higher": 0.69, "net_spin_moment_mu_B": 1, "new_bonds_angstrom": {"Si50–O171": 1.66, "Si74–O97": 1.77}, "broken_bonds_angstrom": {"Si83–O171": 2.68}}]}}, {"charge": "0", "formation_energy_eV": {"HSE06": 5.13, "HISS": 5.33, "r²SCAN": 5.3}, "in_HSE06": {"net_spin_moment_mu_B": 0, "atoms": [{"atom": "Si50", "bonds_angstrom": {"O118": 1.607, "O101": 1.611, "O129": 1.649, "Si74": 2.326}, "bond_angles_degrees": [96.5, 106.9, 109.0, 109.6, 110.0, 123.2], "iao_charge": 1.38, "iao_charge_in_the_clean_stack": 1.84}, {"atom": "Si74", "bonds_angstrom": {"O112": 1.62, "O134": 1.621, "O161": 1.643, "Si50": 2.326}, "bond_angles_degrees": [92.7, 103.6, 105.5, 111.1, 112.6, 131.0], "iao_charge": 1.37, "iao_charge_in_the_clean_stack": 1.82}], "distances_across_the_defect_angstrom": {"Si50–Si74": 2.33}, "new_bonds_angstrom": {"Si50–Si74": 2.33}, "largest_move_of_a_host_atom_angstrom": {"within 5 Å": 0.63, "beyond": 0.25}, "localised_orbitals": [{"eV": -1.56, "spin": "both", "filling": 1.0, "share_on_the_near_atoms": 0.83, "largest_shares": {"Si50": 0.21, "Si74": 0.2, "O161": 0.09, "O134": 0.08}}], "included_correction_for_periodic_images_eV": 0.0, "near_atoms_angstrom": {"Si50": [0.86, -0.95, -0.15], "Si74": [0.34, 1.11, 0.78], "O101": [-0.21, -2.13, -0.33], "O118": [1.65, -0.73, -1.54], "O112": [-1.08, 1.74, 1.25], "O134": [0.92, 2.22, -0.26], "O161": [1.34, 0.87, 2.07], "O129": [1.99, -1.38, 0.97], "O165": [-2.77, -0.21, 1.21], "Si77": [2.35, -0.39, 2.21], "Si78": [-2.62, 1.37, 1.55], "Si67": [1.03, 2.69, -1.79], "O173": [-1.27, -1.94, 2.55], "O141": [-2.61, 1.68, -1.59], "Si84": [2.08, 0.05, -2.88], "O137": [1.91, 1.65, -2.64], "Si59": [-0.33, -3.73, -0.17]}}, "change of HSE06's formation energy in a cell of twice the area, eV": -0.02}], "to_add_to_HSE06's_formation_energies_eV": {"with O from amorphous SiO₂ that is in equilibrium with the element Si": -4.3}, "agreement_of_the_functionals": {"formation_energies_of_one_sign": "3 of 3"}, "run_times": ["r²SCAN relaxation in our DFT code, 16 runs (182 to 183 atoms): 63 to 1,707 s each on 16 vCPUs (AMD EPYC, AMD EPYC 9755, Intel Xeon, Intel Xeon 6975P-C).", "search of the defect's forms with the learned potential PET-MAD, 2 runs (182 atoms): 195 to 225 s each on 16 vCPUs (AMD EPYC).", "r²SCAN single point with a search for lower states in our DFT code, 4 runs (182 to 183 atoms): 191 to 956 s each on 16 vCPUs (AMD EPYC, Intel Xeon).", "r²SCAN rough single points on the proposed forms in our DFT code, 4 runs (182 atoms): 101 to 171 s each on 16 vCPUs (Intel Xeon).", "relaxations with a learned potential, and not DFT, 6 runs (182 atoms): 4 to 13 s each on one shared H100.", "HSE06 relaxation in our DFT code, 4 runs (182 to 183 atoms): 453 to 878 s each on 16 vCPUs (AMD EPYC, Intel Xeon).", "HSE06 single point with a search for lower states in our DFT code, 4 runs (182 to 183 atoms): 909 to 5,650 s each on 16 vCPUs (AMD EPYC, Intel Xeon).", "HISS single point with a search for lower states in our DFT code, 3 runs (182 atoms): 47 to 56 s each on one H100.", "HISS single point with a search for lower states in our DFT code (183 atoms): 1,029 s on 16 vCPUs (AMD EPYC).", "TASK single point with a search for lower states in our DFT code, 4 runs (182 to 183 atoms): 164 to 645 s each on 16 vCPUs (AMD EPYC, Intel Xeon).", "HSE06 relaxation in our DFT code (366 atoms): 61 s on one H200.", "HSE06 relaxation in our DFT code, 3 runs (365 atoms): 792 to 1,987 s each on 32 vCPUs (AMD EPYC)."]}